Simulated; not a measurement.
{"formula": "Rb3TlTe4", "space_group": "Immm", "property": "electric field gradients and quadrupole couplings", "method": {"name": "r²SCAN+rVV10", "program": "dft", "known_error": "In our tests on 74 crystals, 83 quadrupole couplings of various elements lay typically 10% from the measured ones, and within 25% four times in five, though small ones can be far off."}, "notes": ["The gradients are for atoms at rest. Vzz is the tensor's principal value of largest size. A coupling is the size of eQVzz/h, for the isotope's tabulated quadrupole moment Q (Stone, IAEA, INDC(NDS)-0833, 2021). A site's number counts its element's sites in the structure's order.", "Spin–orbit coupling is left out, which can move the gradients at and beside Tl and Te. In our tests it moved some heavy elements' by next to nothing, and Bi's in Bi₂Se₃ by over half.", "We haven't compared a gradient at Tl with measurement, so the known error doesn't cover it.", "The remaining notes are on the crystal's structure and ground state.", "The ground state's two gaps alone don't show whether spin–orbit coupling has inverted the bands.", "With spin–orbit coupling a gap in r²SCAN+rVV10 is usually too narrow, unless the bands are inverted, so it needn't be nearer the real one than the gap without."], "caution": "Some of these results are doubtful; see the notes after them.", "structure": {"cell": {"a": 5.273, "b": 6.995, "c": 19.716}, "sites": [["Rb", "2a", 0, 0, 0], ["Rb", "4j", 0.5, 0, 0.2986], ["Tl", "2c", 0.5, 0.5, 0], ["Te", "8l", 0, 0.3004, 0.3758]], "relaxed_in": "r²SCAN+rVV10", "starting_structure": "a calculated one from the Alexandria database"}, "values": {"sites": {"Rb1": {"Vzz_1e21_V_per_m2": 2.11, "asymmetry": 0.03, "Vzz_axis": "along b", "isotope": "87Rb", "quadrupole_coupling_size_MHz": 6.8, "highest_NQR_line_MHz": 3.4}, "Rb2": {"Vzz_1e21_V_per_m2": -1.06, "asymmetry": 0.93, "Vzz_axis": "along b", "isotope": "87Rb", "quadrupole_coupling_size_MHz": 3.44, "highest_NQR_line_MHz": 1.95}, "Tl": {"Vzz_1e21_V_per_m2": 33.5, "asymmetry": 0.04}, "Te": {"Vzz_1e21_V_per_m2": 78.7, "asymmetry": 0.13}}}, "ground_state": {"method": "r²SCAN+rVV10", "program": "dft", "energy_above_hull_meV_per_atom": 93, "magnetic_order": "none"}, "notes_on_the_results": {"notes": ["Where the asymmetry is near 1, Vzz's sign and axis say little.", "The remaining notes are on the crystal's structure and ground state.", "In r²SCAN+rVV10, a gap as narrow as this crystal's is often half the real one, or less."]}, "run_times": {"this_property": ["r²SCAN+rVV10 single point with electric field gradients (8 atoms, 144 k-points): 37 s on 4 vCPUs (Intel Xeon)."]}}